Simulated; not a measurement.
{"formula": "Mn3Fe2Cr(PO4)6", "space_group": "P1", "property": "electric field gradients and quadrupole couplings", "method": {"name": "r²SCAN+U (U = 1.7 eV on Mn, 2.5 eV on Fe and 1 eV on Cr)", "program": "dft", "known_error": "In our tests on 74 crystals, none a known magnet or with a U, 83 quadrupole couplings lay typically 10% from the measured ones, but small ones can be far off, and in four salts with nearly degenerate d orbitals Fe's Mössbauer splittings were mostly 1.6 to 3 times too large."}, "notes": ["The gradients are for atoms at rest. Vzz is the tensor's principal value of largest size. A coupling is the size of eQVzz/h, for the isotope's tabulated quadrupole moment Q (Stone, IAEA, INDC(NDS)-0833, 2021). A site's number counts its element's sites in the structure's order.", "The gradients are those of the magnetic state, whose order, uneven filling of the orbitals or slight distortion can give a site a gradient or an asymmetry that the structure's symmetry forbids. Where it makes a site's atoms differ, the largest is given. An NQR line leaves out the hyperfine field of that order, which would split it.", "The remaining notes are on the crystal's structure and ground state.", "In our tests on oxides, the gap in r²SCAN with a U missed measured ones by 0.5 eV on average, and was about as often too wide as too narrow.", "r²SCAN+U can choose the wrong magnetic order, or give one to a crystal that really has none.", "With a U, an order of the d orbitals can distort a crystal far more than it really does."], "caution": "Some of these results are doubtful; see the notes after them.", "values": {"sites": {"Mn1": {"Vzz_1e21_V_per_m2": -7.1, "asymmetry": 0.16, "Vzz_axis": "towards a neighbouring O", "isotope": "55Mn", "quadrupole_coupling_size_MHz": 56.6, "highest_NQR_line_MHz": 16.9}, "Mn2": {"Vzz_1e21_V_per_m2": -7.79, "asymmetry": 0.31, "Vzz_axis": "towards a neighbouring O", "isotope": "55Mn", "quadrupole_coupling_size_MHz": 62.2, "highest_NQR_line_MHz": 18.3}, "Mn3": {"Vzz_1e21_V_per_m2": 1.12, "asymmetry": 0.3, "Vzz_axis": "at 59° to its shortest bond (to O)", "isotope": "55Mn", "quadrupole_coupling_size_MHz": 8.9, "highest_NQR_line_MHz": 2.62}, "Fe1": {"Vzz_1e21_V_per_m2": 18.8, "asymmetry": 0.31}, "Fe2": {"Vzz_1e21_V_per_m2": -5.99, "asymmetry": 0.82}, "Cr": {"Vzz_1e21_V_per_m2": -0.8, "asymmetry": 0.43, "isotope": "53Cr", "quadrupole_coupling_size_MHz": 2.91, "highest_NQR_line_MHz": 1.5}, "P1": {"Vzz_1e21_V_per_m2": 1.76, "asymmetry": 0.37}, "P2": {"Vzz_1e21_V_per_m2": -1.81, "asymmetry": 0.96}, "P3": {"Vzz_1e21_V_per_m2": -2.84, "asymmetry": 0.79}, "P4": {"Vzz_1e21_V_per_m2": 2.01, "asymmetry": 0.52}, "P5": {"Vzz_1e21_V_per_m2": -2.76, "asymmetry": 0.95}, "P6": {"Vzz_1e21_V_per_m2": 2.54, "asymmetry": 0.54}, "O1": {"Vzz_1e21_V_per_m2": 11.8, "asymmetry": 0.16, "isotope": "17O", "quadrupole_coupling_size_MHz": 7.28, "highest_NQR_line_MHz": 2.17}, "O2": {"Vzz_1e21_V_per_m2": 10.2, "asymmetry": 0.4, "isotope": "17O", "quadrupole_coupling_size_MHz": 6.29, "highest_NQR_line_MHz": 1.83}, "O3": {"Vzz_1e21_V_per_m2": 9.99, "asymmetry": 0.45, "isotope": "17O", "quadrupole_coupling_size_MHz": 6.19, "highest_NQR_line_MHz": 1.79}, "O4": {"Vzz_1e21_V_per_m2": 10.9, "asymmetry": 0.24, "isotope": "17O", "quadrupole_coupling_size_MHz": 6.75, "highest_NQR_line_MHz": 2.0}, "O5": {"Vzz_1e21_V_per_m2": 11.4, "asymmetry": 0.19, "isotope": "17O", "quadrupole_coupling_size_MHz": 7.03, "highest_NQR_line_MHz": 2.09}, "O6": {"Vzz_1e21_V_per_m2": -10.4, "asymmetry": 0.99, "isotope": "17O", "quadrupole_coupling_size_MHz": 6.46, "highest_NQR_line_MHz": 1.71}, "O7": {"Vzz_1e21_V_per_m2": 10.0, "asymmetry": 0.83, "isotope": "17O", "quadrupole_coupling_size_MHz": 6.19, "highest_NQR_line_MHz": 1.68}, "O8": {"Vzz_1e21_V_per_m2": 12.8, "asymmetry": 0.14, "isotope": "17O", "quadrupole_coupling_size_MHz": 7.91, "highest_NQR_line_MHz": 2.36}, "O9": {"Vzz_1e21_V_per_m2": 8.94, "asymmetry": 0.13, "isotope": "17O", "quadrupole_coupling_size_MHz": 5.53, "highest_NQR_line_MHz": 1.65}, "O10": {"Vzz_1e21_V_per_m2": -10.5, "asymmetry": 0.91, "isotope": "17O", "quadrupole_coupling_size_MHz": 6.51, "highest_NQR_line_MHz": 1.75}, "O11": {"Vzz_1e21_V_per_m2": 10.1, "asymmetry": 0.8, "isotope": "17O", "quadrupole_coupling_size_MHz": 6.27, "highest_NQR_line_MHz": 1.71}, "O12": {"Vzz_1e21_V_per_m2": 10.4, "asymmetry": 0.17, "isotope": "17O", "quadrupole_coupling_size_MHz": 6.45, "highest_NQR_line_MHz": 1.92}, "O13": {"Vzz_1e21_V_per_m2": 12.3, "asymmetry": 0.22, "isotope": "17O", "quadrupole_coupling_size_MHz": 7.63, "highest_NQR_line_MHz": 2.27}, "O14": {"Vzz_1e21_V_per_m2": -10.7, "asymmetry": 0.86, "isotope": "17O", "quadrupole_coupling_size_MHz": 6.61, "highest_NQR_line_MHz": 1.79}, "O15": {"Vzz_1e21_V_per_m2": 9.67, "asymmetry": 0.87, "isotope": "17O", "quadrupole_coupling_size_MHz": 5.98, "highest_NQR_line_MHz": 1.62}, "O16": {"Vzz_1e21_V_per_m2": 10.7, "asymmetry": 0.16, "isotope": "17O", "quadrupole_coupling_size_MHz": 6.64, "highest_NQR_line_MHz": 1.98}, "O17": {"Vzz_1e21_V_per_m2": 12.2, "asymmetry": 0.26, "isotope": "17O", "quadrupole_coupling_size_MHz": 7.58, "highest_NQR_line_MHz": 2.24}, "O18": {"Vzz_1e21_V_per_m2": -10.3, "asymmetry": 0.86, "isotope": "17O", "quadrupole_coupling_size_MHz": 6.4, "highest_NQR_line_MHz": 1.73}, "O19": {"Vzz_1e21_V_per_m2": 9.64, "asymmetry": 0.87, "isotope": "17O", "quadrupole_coupling_size_MHz": 5.96, "highest_NQR_line_MHz": 1.61}, "O20": {"Vzz_1e21_V_per_m2": 9.57, "asymmetry": 0.2, "isotope": "17O", "quadrupole_coupling_size_MHz": 5.92, "highest_NQR_line_MHz": 1.76}, "O21": {"Vzz_1e21_V_per_m2": 11.0, "asymmetry": 0.16, "isotope": "17O", "quadrupole_coupling_size_MHz": 6.78, "highest_NQR_line_MHz": 2.02}, "O22": {"Vzz_1e21_V_per_m2": -10.5, "asymmetry": 0.83, "isotope": "17O", "quadrupole_coupling_size_MHz": 6.47, "highest_NQR_line_MHz": 1.76}, "O23": {"Vzz_1e21_V_per_m2": 10.1, "asymmetry": 0.83, "isotope": "17O", "quadrupole_coupling_size_MHz": 6.23, "highest_NQR_line_MHz": 1.69}, "O24": {"Vzz_1e21_V_per_m2": 10.8, "asymmetry": 0.21, "isotope": "17O", "quadrupole_coupling_size_MHz": 6.7, "highest_NQR_line_MHz": 1.99}}}, "structure": {"cell": {"a": 8.208, "b": 8.438, "c": 8.467, "alpha": 60.32, "beta": 61.37, "gamma": 89.93}, "sites": [["Mn", "1a", 0, 0, 0], ["Mn", "1a", 0.2277, 0.7914, 0.4145], ["Mn", "1a", 0.506, 0.5053, 0.9862], ["Fe", "1a", 0.3594, 0.6472, 0.7044], ["Fe", "1a", 0.8661, 0.1514, 0.6975], ["Cr", "1a", 0.7184, 0.2861, 0.4235], ["P", "1a", 0.115, 0.6009, 0.2121], ["P", "1a", 0.3209, 0.1155, 0.4805], ["P", "1a", 0.4102, 0.1913, 0.9108], ["P", "1a", 0.6174, 0.69, 0.1967], ["P", "1a", 0.8155, 0.8893, 0.5098], ["P", "1a", 0.9015, 0.3897, 0.9239], ["O", "1a", 0.0522, 0.7621, 0.0907], ["O", "1a", 0.1026, 0.5406, 0.7599], ["O", "1a", 0.1144, 0.1065, 0.6402], ["O", "1a", 0.1772, 0.6323, 0.338], ["O", "1a", 0.2456, 0.156, 0.8847], ["O", "1a", 0.275, 0.5814, 0.0309], ["O", "1a", 0.3089, 0.9152, 0.5183], ["O", "1a", 0.3737, 0.273, 0.2533], ["O", "1a", 0.3861, 0.0378, 0.1175], ["O", "1a", 0.4224, 0.3916, 0.878], ["O", "1a", 0.4592, 0.7106, 0.3756], ["O", "1a", 0.4649, 0.1496, 0.5305], ["O", "1a", 0.5491, 0.653, 0.0756], ["O", "1a", 0.6123, 0.7287, 0.693], ["O", "1a", 0.615, 0.2189, 0.7243], ["O", "1a", 0.69, 0.5364, 0.3072], ["O", "1a", 0.7473, 0.4661, 0.881], ["O", "1a", 0.7807, 0.8898, 0.0098], ["O", "1a", 0.7984, 0.0522, 0.5518], ["O", "1a", 0.8362, 0.948, 0.3013], ["O", "1a", 0.8476, 0.3127, 0.1504], ["O", "1a", 0.912, 0.2268, 0.8801], ["O", "1a", 0.9558, 0.3999, 0.3885], ["O", "1a", 0.9788, 0.8254, 0.5324]], "relaxed_in": "r²SCAN+U (U = 1.7 eV on Mn, 2.5 eV on Fe and 1 eV on Cr)", "starting_structure": "a calculated one from the Materials Project"}, "ground_state": {"method": "r²SCAN+U", "program": "dft", "energy_above_hull_meV_per_atom": 73, "magnetic_order": "ferrimagnetic", "kind_of_order_is_decided_in_this_method": false}, "notes_on_the_results": {"notes": ["By Löwdin's projections, Mn1's d orbitals hold 4.93 electrons, and dxy + dx²−y² − (dxz + dyz)/2 − dz² is −0.46, with z along the axis of Vzz; Mn2's d orbitals hold 4.94 electrons, and dxy + dx²−y² − (dxz + dyz)/2 − dz² is −0.48, with z along the axis of Vzz; Mn3's d orbitals hold 4.88 electrons, and dxy + dx²−y² − (dxz + dyz)/2 − dz² is +0.01, with z along the axis of Vzz. These counts move charge from anions to cations, so they compare only between sites with like neighbours, and to about 0.03 electron. A positive imbalance makes Vzz more positive, but uneven p orbitals, which aren't counted, often outweigh it.", "Where the asymmetry is near 1, Vzz's sign and axis say little.", "The remaining notes are on the crystal's structure and ground state.", "The crystal's relaxation began in space group R3 with 36 atoms in the primitive cell, and didn't keep that symmetry.", "The magnetic order is undecided, since the lowest states are too close to rank with confidence.", "The gap depends on the order: in r²SCAN+U and on the same k-points, another state, with opposed spins and no net moment, has a gap that is 0.17 eV wider.", "The electrons with a U may settle in several states, and this is the lowest that a search found in this cell."]}, "run_times": {"this_property": ["r²SCAN+U single point with electric field gradients (36 atoms, 180 k-points, spin-polarised): 7.0 min on 16 vCPUs (AMD EPYC).", "r²SCAN+U single point (36 atoms, 180 k-points, spin-polarised): 6.9 min on 16 vCPUs (AMD EPYC).", "Together these used 3.7 vCPU-hours."]}}